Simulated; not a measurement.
{"formula": "Y2TiIr3", "space_group": "P6_3/mmc", "property": "optical response and colour of a metal", "method": {"name": "r²SCAN", "program": "dft", "known_error": "In our tests on 21 metals, its reflectance near 633 nm missed the measured one by 4 percentage points in the median, but by 19 to 28 in copper, TiN and AuAl₂, and in an earlier test by 38 in VN."}, "notes": ["The spectrum is that of independent particles, without local fields or spin–orbit coupling. The free electrons' damping isn't calculated, but taken as 0.1 eV. The transitions between bands are smeared by 0.1 eV, and their lifetimes, which would smooth peaks and dips, are left out.", "A reflectance is a flat surface's at normal incidence, and the colour is that of its mirror reflection in daylight. They and ε are means over polarisations. The film is free-standing and has that mean ε, and the sunlight is AM1.5G. The sphere is far smaller than the wavelength, and a value for a range is a mean over photon energy. The dip is the lowest clear local minimum from 390 to 750 nm, and its place is only rough.", "The lowest plasmon is taken as the first energy at which ε₁ rises through zero with an ε₂ under 2, or under 5 if that zero is sharp. The strongest peak of energy loss can lie far higher. Over 8 eV ε₁ often grazes zero, so the plasmon can be many eV wide, and another zero could have counted. Its energy hasn't been tested against measurement."], "structure": {"cell": {"a": 5.6, "c": 8.049}, "sites": [["Y", "4f", "1/3", "2/3", 0.0607], ["Ti", "2a", 0, 0, 0], ["Ir", "6h", 0.8299, 0.6598, 0.25]], "relaxed_in": "r²SCAN", "starting_structure": "a guess, made by putting other elements into another crystal's structure, and relaxing or resizing it with learned potentials"}, "values": {"unscreened_plasma_energy_of_free_electrons_eV": 2.86, "least_unscreened_plasma_energy_over_polarisations_eV": 2.03, "polarisation_of_plasmon_and_onset": "along c", "lowest_plasmon_eV": 12.94, "interband_onset_eV": null, "reflectance_percent": {"450 nm": 51, "550 nm": 51, "633 nm": 57, "650 nm": 58}, "permittivity_at_633_nm": {"ε1": 1.3, "ε2": 26}, "dip_in_reflectance": {"wavelength_nm": 400, "reflectance_percent": 50}, "interband_ε2": {"0.5 eV": 88, "0.75 eV": 45, "1 eV": 28, "1.25 eV": 26, "1.5 eV": 25, "2 eV": 24, "3 eV": 18, "5 eV": 9.0}, "colour_CIELAB": {"L*": 78, "a*": 3, "b*": 1, "C*": 3}, "sunlight_absorbed_by_an_opaque_piece_percent": 44, "daylight_through_a_10_nm_film_percent": 21, "width_of_hyperbolic_range_eV": 0.0, "absorption_of_a_small_sphere_in_water_um2_per_um3": {"400 to 700 nm": 12, "700 to 1350 nm": 4.5}, "mean_interband_ε2_from_800_to_2500_nm": 38}, "ground_state": {"method": "r²SCAN", "program": "dft", "energy_above_hull_meV_per_atom": 0, "magnetic_order": "none"}, "notes_on_the_results": {"notes": ["The free electrons' plasma energy is 2.86 eV (2.0 across c and 4.0 along c). The plasmon is given for light polarised along c, where the crystal conducts best. That polarisation's ε₁ first rises through zero at 1.08 eV, but with an ε₂ of 26 that is too damped to count as a plasmon. The lowest zero that is sharp, or has little loss, is the plasmon at 12.94 eV.", "For light polarised along c, the ε₂ of the transitions between bands is already over 1 at 0.3 eV, the lowest energy that is looked at, so no onset is given. A clear window, in which it stays under 1 just above the plasmon, is looked for only where the plasmon lies under 5 eV.", "At 633 nm, by axis, ε is 4.2 + 26i across c and −4.6 + 25i along c. Depending on the polarisation, it reflects 56% across c and 61% along c, a contrast of 5 points.", "The absorption of a small sphere of it in water has no strong, clear peak between 0.5 and 5 eV, but rises to 60 μm² per μm³ by 5 eV. The sphere's plasmon needs ε₁ near −3.5 and a small ε₂.", "From 2.68 eV to 3.78 eV, ε₁ is negative for one polarisation and positive for another, and that is the widest of several such stretches. But to count as hyperbolic it has to be larger in size than ε₂ in both, and no such range is 0.05 eV wide. Within that stretch it comes nearest at 3.57 eV, where ε is −3.4 + 18i across c and 3.5 + 19i along c."]}, "run_times": {"this_property": ["r²SCAN single point with independent-particle optics (12 atoms, 384 k-points, 210 bands, k·p interpolation between the k-points): 2.5 min on 4 vCPUs (AMD EPYC)."]}}